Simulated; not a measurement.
{"formula": "C8H15Cl3N2O4", "space_group": "P2_1", "property": "relaxed structure and formation energy", "method": {"name": "r²SCAN+rVV10", "program": "dft", "known_error": "On molecular and organic crystals with hydrogen in our tests, none with a Hubbard U, it put 14 formation energies 0.1 eV per atom below their measured enthalpies, and made volumes 5% too small, on average. Its competing phases and elements may have used any of our builds. Put on one zero, their energies agreed within 0.13 meV per atom in nine of ten, but about one magnetic run in fifty ended in another state."}, "notes": ["The hull is built from a list of measured and predicted phases of these elements, in the same method. Most of those were relaxed by a learned potential and then loosely by DFT, which in a few left the potential's cell as it was.", "The formation energy leaves out zero-point energy, which matters with so much hydrogen, and in our tests those of compounds rich in N–H bonds lay 0.06 to 0.19 eV per atom below their measured enthalpies.", "The cohesive energy is relative to free atoms, and not to free molecules.", "An organic compound can lie far above the hull and still keep, since its bonds change only over high barriers.", "The groups are judged by their atoms' distances, and leave out bonds to metals.", "A label such as C1 counts that element's sites, in the structure's order.", "The formation energy is relative to graphite, H₂ molecules, O₂ molecules, N₂ molecules and Cl₂ molecules.", "Our list of phases has no other structure of this formula, so none was compared.", "In a crystal of molecules, the gap in r²SCAN+rVV10 was typically 35 to 45% narrower than by G₀W₀ in our tests."], "structure": {"cell": {"a": 5.613, "b": 8.929, "c": 12.331, "beta": 97.89}, "sites": [["C", "2a", 0.1056, 0, 0.1434], ["C", "2a", 0.1565, 0.8959, 0.6574], ["C", "2a", 0.1839, 0.8935, 0.7822], ["C", "2a", 0.2508, 0.8489, 0.14], ["C", "2a", 0.3573, 0.0078, 0.8388], ["C", "2a", 0.3647, 0.8814, 0.4865], ["C", "2a", 0.387, 0.3718, 0.5515], ["C", "2a", 0.3919, 0.8711, 0.6112], ["H", "2a", 0.0075, 0.9102, 0.8087], ["H", "2a", 0.0255, 0.8096, 0.6269], ["H", "2a", 0.0273, 0.7769, 0.4413], ["H", "2a", 0.0786, 1.0022, 0.6258], ["H", "2a", 0.1026, 0.1822, 0.8135], ["H", "2a", 0.2202, 0.7526, 0.3529], ["H", "2a", 0.2438, 0.7831, 0.813], ["H", "2a", 0.2568, 0.6555, 0.4721], ["H", "2a", 0.2806, 0.9878, 0.4597], ["H", "2a", 0.3079, 0.1901, 0.7286], ["H", "2a", 0.3659, 0.998, 0.9273], ["H", "2a", 0.3868, 0.2376, 0.86], ["H", "2a", 0.4692, 0.762, 0.6371], ["H", "2a", 0.4607, 0.4947, 0.1815], ["H", "2a", 0.4768, 0.4567, 0.3578], ["O", "2a", 0.2087, 0.7473, 0.2051], ["O", "2a", 0.2596, 0.4874, 0.5404], ["O", "2a", 0.3234, 0.2474, 0.5868], ["O", "2a", 0.3937, 0.8463, 0.0722], ["N", "2a", 0.2074, 0.7587, 0.4356], ["N", "2a", 0.282, 0.1636, 0.8078], ["Cl", "2a", 0.0499, 0.509, 0.7406], ["Cl", "2a", 0.1059, 0.5105, 0.9781], ["Cl", "2a", 0.31, 0.1531, 0.1464]], "relaxed_in": "r²SCAN+rVV10", "before_relaxation": {"source": "a measured one from the Crystallography Open Database", "space_group": "P2_1", "cell": {"a": 5.728, "b": 9.041, "c": 12.499, "beta": 97.25}, "sites": [["C", "2a", 0.1016, 0, 0.145], ["C", "2a", 0.167, 0.896, 0.66], ["C", "2a", 0.1973, 0.895, 0.7835], ["C", "2a", 0.2409, 0.8502, 0.142], ["C", "2a", 0.3667, 0.0078, 0.8382], ["C", "2a", 0.3697, 0.8773, 0.4899], ["C", "2a", 0.3866, 0.3654, 0.5487], ["C", "2a", 0.3944, 0.8654, 0.6127], ["H", "2a", 0.0444, 0.9112, 0.8071], ["H", "2a", 0.0513, 0.8219, 0.6337], ["H", "2a", 0.0691, 0.7831, 0.446], ["H", "2a", 0.1064, 0.9917, 0.6347], ["H", "2a", 0.1443, 0.1511, 0.806], ["H", "2a", 0.217, 0.7601, 0.3712], ["H", "2a", 0.2502, 0.7974, 0.808], ["H", "2a", 0.257, 0.6789, 0.469], ["H", "2a", 0.3021, 0.974, 0.4686], ["H", "2a", 0.309, 0.1781, 0.7436], ["H", "2a", 0.3766, 0.9957, 0.9158], ["H", "2a", 0.388, 0.2161, 0.849], ["H", "2a", 0.4486, 0.7667, 0.6337], ["H", "2a", 0.478, 0.4905, 0.1824], ["H", "2a", 0.4865, 0.4349, 0.3567], ["O", "2a", 0.1931, 0.7512, 0.2055], ["O", "2a", 0.2558, 0.4758, 0.5333], ["O", "2a", 0.3325, 0.2447, 0.5886], ["O", "2a", 0.3841, 0.8461, 0.0766], ["N", "2a", 0.2099, 0.7595, 0.4387], ["N", "2a", 0.2925, 0.1614, 0.8091], ["Cl", "2a", 0.05, 0.5114, 0.7409], ["Cl", "2a", 0.1043, 0.5097, 0.971], ["Cl", "2a", 0.2977, 0.149, 0.1429]]}}, "values": {"formation_energy_eV_per_atom": -0.47, "energy_above_hull_meV_per_atom": 216, "cohesive_energy_eV_per_atom": 4.27, "band_gap_eV": 4.52, "gap_is_direct": true, "least_direct_gap_eV": 4.52, "density_g_per_cm3": 1.68, "volume_Å3_per_atom": 9.56, "magnetic_order": "none", "covalent_groups_of_non_metals_per_formula_unit": {"C2Cl3O2": 1, "C6H15N2O2": 1}, "dimensions_of_bonding": 0, "is_polar": true, "nearest_neighbours_Å": {"H–N": 1.03, "C–H": 1.09, "C–O": 1.24, "C–C": 1.51, "C–Cl": 1.78}, "neighbours": {"C1": "1 C at 1.58 Å and 3 Cl at 1.78 Å", "C2, C3 and C8": "2 H at 1.09 to 1.10 Å (106 to 107° apart) and 2 C at 1.51 to 1.53 Å (C–C–C 113 to 115°)", "C4 and C7": "2 O at 1.24 to 1.26 Å (125 to 128° apart) and 1 C at 1.53 to 1.58 Å", "C5": "2 H at 1.09 Å (108° apart), 1 N at 1.49 Å and 1 C at 1.51 Å (N–C–C 112°)", "C6": "1 H at 1.09 Å, 1 N at 1.49 Å and 2 C at 1.53 Å", "H1, H2, H4, H7, H9, H11, H13, H14 and H15": "1 C at 1.09 to 1.10 Å", "H3, H5, H6 and H10": "1 N at 1.03 to 1.04 Å, facing 1 O at 1.82 to 1.97 Å (N–H···O 158 to 174°)", "H8 and H12": "1 N at 1.05 Å, facing 1 O at 1.70 to 1.72 Å (N–H···O 164 to 167°)", "O1, O2, O3 and O4": "1 C at 1.24 to 1.26 Å", "N1 and N2": "3 H at 1.03 to 1.05 Å and 1 C at 1.49 Å", "Cl1, Cl2 and Cl3": "1 C at 1.78 Å"}, "lowest_mixture_of_other_formulas": [{"formula": "NH4Cl", "space_group": "P-43m", "share_of_atoms": 0.375, "formation_energy_eV_per_atom": -0.706, "structure_is_from": "the Materials Project"}, {"formula": "(H3O)Cl·2H2O", "space_group": "Cc", "share_of_atoms": 0.344, "formation_energy_eV_per_atom": -1.036, "structure_is_from": "the Materials Project"}, {"formula": "C", "share_of_atoms": 0.234}, {"formula": "CO2", "space_group": "Pa-3", "share_of_atoms": 0.047, "formation_energy_eV_per_atom": -1.384, "structure_is_from": "the Materials Project"}], "energy_above_that_mixture_meV_per_atom": 216}, "measured": ["Measured at an unlisted temperature: a = 5.728 Å, b = 9.041 Å, c = 12.499 Å and β = 97.25° (Acta Crystallographica E, 2007; COD 2213032). The relaxed volume is 4.7% smaller. In the measured cell, the relaxed fractional coordinates put every atom but H within 0.13 Å of its measured place, and every H within 0.38 Å. A measured place of H is often rough, above all where it was found with X-rays, which hardly see H and put it too near the atom that it is bonded to."], "notes_on_the_results": {"notes": ["DFT reaches this structure both by itself and after a learned potential has taken the relaxation's first steps. No distortion of lower symmetry was looked for, except any that an order of spins or orbitals brings, so the crystal may be unstable against one.", "The strongest bonds, judged by their lengths, form separate C₆H₁₅O₂N₂ and C₂O₂Cl₃ groups, and the shortest contact between those is H–O at 1.70 Å. Between atoms other than H it is O–N at 2.72 Å.", "No moments survive from a start with parallel spins.", "The band gap is direct, at a point near k = (0.29, 0, −0.44). The conduction bands are as low at the zone-boundary point k = (0.5, 0, 0), to within 0.01 eV. Here k is in the reciprocal axes of the conventional cell."]}, "run_times": {"relaxation_and_ground_state": ["The learned potential PET-MAD, first guess at the structure, which DFT may not use (64 atoms): 30 s on 4 vCPUs (Intel Xeon).", "r²SCAN+rVV10 single point, 2 runs (64 atoms, 16 k-points, spin-polarised): 19 to 20 s each on 16 vCPUs (AMD EPYC).", "r²SCAN+rVV10 relaxation, 3 runs (64 atoms): from 26 s (12 k-points, 10 steps) to 38 s (16 k-points, 11 steps) on 16 vCPUs (AMD EPYC), summing to 93 s.", "r²SCAN+rVV10 single point with band energies, 2 runs (64 atoms, 16 k-points): 26 s (bands at 37 k-points) and 40 s (bands at 55 k-points) on 16 vCPUs (AMD EPYC).", "Together these used 55 vCPU-minutes."]}}